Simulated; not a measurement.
{"property": "XPS core-level shifts at a defect", "host": "wurtzite GaN", "formula": "GaN", "space_group": "P6_3mc", "defect": "F on a site of N next to Zn on a site of Ga", "symbol": "F_N–Zn_Ga(+1)", "charge": 1, "series": ["Core-level shifts of F in wurtzite GaN", "Core-level shifts of Zn in wurtzite GaN", "Core-level shifts of the host's atoms around a guest on a site of N next to Zn on a site of Ga in wurtzite GaN"], "method": "Every value is calculated by DFT, and not measured, in the plane-wave PAW program VASP 6.6.1. The cell has 156 sites, on a lattice from r²SCAN in our DFT code, with one mean-value k-point, a cutoff of 410 eV, a finer grid for the density than usual and the PAW files F, Ga_d_GW, N and Zn. The start is the lowest state of this charge in an earlier search of many sites, shapes and spins, in r²SCAN and HSE06. Its relaxation is in the meta-GGA r²SCAN, as a closed shell. That state's bonds, charges and core levels are used to choose at most three atoms, within 5.5 Å of the defect. On that structure, r²SCAN, the screened hybrid HSE06 and the GGA PBEsol give each one's binding energy as the difference of two total energies (ΔSCF), without and with a whole core hole. Its electron leaves the cell, the valence electrons relax, and the atoms and the other core electrons are held. The hole has no spin, and there is no spin–orbit coupling. Such an energy holds a constant of the PAW file, so only its shift is given, from a reference in the same supercell. Our own code aligns each cell with the perfect one by its far atoms' core levels, and takes out the potential of a charged defect's images, as Kumagai and Oba's point charges (Phys. Rev. B 89, 195205) in the crystal's calculated static permittivity. Bader charges are from critic2, with the smooth valence density summed in the whole density's basins, so they can differ from all-electron ones. The warm-ups start from neutral atoms' density, which in a charged cell draws a harmless warning from VASP's mixer (BRMIX).", "definitions": "A positive shift is to a higher binding energy. It's that between two peaks of one sample, with one Fermi level, in the limit of few defects. A defect that moves the Fermi level also moves all the peaks together, which isn't counted. A charged defect's own potential is counted, with no screening by free carriers or by a nearby defect of the other sign. The initial-state part is from the Kohn–Sham core level in the ground state, and the screening part is the rest, which is negative where the electrons screen the hole better than at the reference. The final state is the one that an SCF with a closed shell reached, and there are no satellites, widths or intensities. Few atoms lie beside a dilute defect, so a shift doesn't show that its peak could be seen. A small v is a vacancy.", "lab_check": "This method missed its lab check, whose mark was a mean miss of 25%. On 36 shifts of a host's atom with one or two known bonds changed, r²SCAN's mean miss was 0.63 eV, or 56% of the measured shifts' mean size (59% in HSE06 and 52% in PBEsol). Of the 34 that were measured at 0.3 eV or more, it gave 33 the right sign and 1 almost no shift, but it gave the smaller shift of Si–H in silicon the wrong sign. All are lines of O, C, Si, Ge or As, so no metal's line was checked, and none was measured at a lone defect in a bulk crystal. They are of the same bond at a surface, at an interface or in a film, where its strain, screening and charge differ. Our shift was too large in 13 of the 14 where our defect was charged (mostly O–H), and too small in 15 of the 22 where it was neutral. On 6 shifts between two forms of a guest, mostly in heavily doped or implanted samples, r²SCAN's mean miss was 2.55 eV (89%), with every sign right. Most of that miss is from two shifts in SiO₂ between forms of opposite charge, which it made about 2.5 times too large.", "known_error": "In our tests in r²SCAN, a cell about twice as large moved 35 shifts at 16 charged defects by a mean 0.02 eV (1.5% of their mean size) and at most 0.08, and 12 shifts at 6 neutral ones by a mean 0.04 eV (6%) and at most 0.15, at a deep defect in silicon. A cutoff of 600 eV with harder PAW files for the light elements moved 20 shifts by a mean 0.01 eV (0.7%). Like atoms' core levels in the perfect cells differ by up to 0.04 eV, and mostly by under 0.01, so a shift of under 0.1 eV means little. Searching 61 defects again, with three times the random moves, found a lower state at 7 of their 183 stable charges (4%).", "lines": [{"line": "F 1s", "atom": "F1", "which": "the defect's own F", "neighbours_in_r²SCAN": "3 Ga at 2.12 to 2.18 Å and 1 Zn at 2.43 Å", "Bader_charge_in_r²SCAN_e": -0.82, "against": "the line of F_N(+2) in the same crystal", "shift_eV": {"r²SCAN": -0.48, "HSE06": -0.49, "PBEsol": -0.47}, "agreement_between_methods": "The three methods agree on the sign. They span 0.02 eV, or 4% of their mean size.", "parts_in_r²SCAN_eV": {"initial_state": -0.56, "screening": 0.08}, "alignment_and_images_included_in_r²SCAN_eV": -0.38, "reference_sites_in_r²SCAN": [{"neighbours": "4 Ga at 2.19 to 2.28 Å", "Bader_charge_e": -0.83}]}, {"line": "Zn 2p", "atom": "Zn2", "which": "the defect's own Zn", "neighbours_in_r²SCAN": "3 N at 1.94 to 1.95 Å and 1 F at 2.43 Å", "Bader_charge_in_r²SCAN_e": 1.08, "against": "the line of Zn_Ga(-1) in the same crystal", "shift_eV": {"r²SCAN": 1.58, "HSE06": 1.61, "PBEsol": 1.5}, "agreement_between_methods": "The three methods agree on the sign. They span 0.11 eV, or 7% of their mean size.", "parts_in_r²SCAN_eV": {"initial_state": 1.57, "screening": 0.01}, "alignment_and_images_included_in_r²SCAN_eV": 0.65, "reference_sites_in_r²SCAN": [{"neighbours": "4 N at 2.02 Å", "Bader_charge_e": 1.1}]}, {"line": "N 1s", "atom": "N5", "which": "the N whose bonds the defect changes most, or one of several such, which is on or near a site of its own, 1.9 Å from the nearest part of the defect", "neighbours_in_r²SCAN": "3 Ga at 1.91 to 1.93 Å and 1 Zn at 1.95 Å", "Bader_charge_in_r²SCAN_e": -1.59, "against": "the line of N in the perfect crystal", "shift_eV": {"r²SCAN": 0.05, "HSE06": 0.03, "PBEsol": 0.07}, "agreement_between_methods": "The three methods agree that it's within 0.1 eV of zero. They span 0.04 eV.", "parts_in_r²SCAN_eV": {"initial_state": 0.05, "screening": 0.0}, "alignment_and_images_included_in_r²SCAN_eV": 0.27, "reference_sites_in_r²SCAN": [{"neighbours": "4 Ga at 1.95 Å", "Bader_charge_e": -1.61}]}], "structure_in_r²SCAN": {"shape": "One F lies on a 4-fold site of N, with 3 Ga at 2.12 to 2.18 Å and 1 Zn at 2.43 Å. One Zn lies 0.30 Å from a 4-fold site of Ga, with 3 N at 1.94 to 1.95 Å and 1 F at 2.43 Å. Those two atoms are 2.43 Å apart.", "largest_force_eV_per_Å": 0.04, "triplet_above_the_closed_shell_at_this_structure_and_k_point_eV": 3.03, "nearest_and_most_shifted_atoms": {"columns": "atom, x, y and z (Å from the defect's middle), Bader charge (e), and initial-state shift (eV; F 1s, Ga 2p, N 1s and Zn 2p) from its own site in the perfect crystal, or for one of the defect's own atoms from its reference", "rows": ["F1 0.994 -0.574 -0.395 -0.82 -0.56", "Zn2 -0.994 0.574 0.395 +1.08 +1.57", "N3 -2.400 -0.527 -0.371 -1.59 +0.01", "N4 -0.742 2.342 -0.371 -1.59 +0.02", "N5 -0.748 0.429 2.322 -1.59 +0.05", "Ga6 2.624 0.539 0.369 +1.63 +1.16", "Ga7 0.843 -2.543 0.368 +1.63 +1.16", "Ga8 0.838 -0.484 -2.568 +1.63 +1.16", "Ga9 -2.342 3.210 0.291 +1.61 +0.17", "Ga10 -3.952 0.422 0.291 +1.61 +0.16", "Ga11 -0.748 2.270 2.906 +1.62 +0.15", "Ga12 -2.343 -0.489 2.907 +1.62 +0.15", "N13 2.447 -3.249 -0.347 -1.60 +0.59", "N14 4.039 -0.494 -0.347 -1.60 +0.59", "N15 2.447 0.439 -2.936 -1.61 +0.62", "N16 0.842 -2.340 -2.935 -1.61 +0.62", "N17 0.844 -2.323 2.251 -1.60 +0.61", "N18 2.435 0.429 2.252 -1.60 +0.61", "N19 2.428 2.276 -0.350 -1.60 +0.60"]}, "references": {"F_N(+2)": "One F lies on a 4-fold site of N, with 4 Ga at 2.19 to 2.28 Å.", "Zn_Ga(-1)": "One Zn lies on a 4-fold site of Ga, with 4 N at 2.02 Å."}, "primitive_cell_Å": ["3.1839 0.0000 0.0000", "-1.5920 2.7574 0.0000", "0.0000 0.0000 5.1846"], "supercell_matrix": [[3, -1, 1], [-2, -3, 2], [1, -2, -2]], "nearest_image_Å": 12.6}, "run_times": ["r²SCAN relaxation in VASP, with core levels and a triplet's single point, 3 runs (156 atoms): 846 to 1,129 s each on 16 vCPUs (AMD EPYC).", "r²SCAN relaxation of the perfect cell in VASP, with core levels (156 atoms): 701 s on 16 vCPUs (AMD EPYC).", "r²SCAN single point in VASP, and its Bader charges in critic2, 4 runs (156 atoms): 523 to 791 s each on 16 vCPUs (AMD EPYC, Intel Xeon).", "r²SCAN single points without a core hole and with each, in VASP, from a semilocal warm-up, 4 runs (156 atoms): 970 to 2,232 s each on 16 vCPUs (AMD EPYC).", "HSE06 single point without a core hole, in VASP, from a semilocal warm-up, 4 runs (156 atoms): 2,467 to 3,532 s each on 16 vCPUs (AMD EPYC, Intel Xeon).", "HSE06 single point with a core hole, in VASP, from a semilocal warm-up, 6 runs (156 atoms): 1,786 to 3,754 s each on 16 vCPUs (AMD EPYC, Intel Xeon).", "PBEsol single points without a core hole and with each, in VASP, from a semilocal warm-up, 4 runs (156 atoms): 486 to 1,129 s each on 16 vCPUs (AMD EPYC).", "PBEsol single point without a core hole, in VASP, from a semilocal warm-up (156 atoms): 181 s on 16 vCPUs (Intel Xeon)."]}